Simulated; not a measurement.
{"formula": "NpRh3", "space_group": "Pm-3m", "property": "altermagnetism and spin splitting", "method": {"name": "r²SCAN", "program": "dft", "known_error": "Its classing of a given order agreed with a second analysis for all 137 antiferromagnets in our tests, so it is as sure as the calculated order and structure."}, "notes": ["These values belong to the calculated collinear order, which may well not be the real one, and another order would have others.", "The values leave out spin–orbit coupling.", "The remaining notes are on the crystal's structure and ground state.", "A partly filled 5f shell has several states in r²SCAN, and a calculation can end in one that is up to 0.1 eV per atom above the lowest, with another gap and another ranking of the magnetic orders. In our tests, r²SCAN's volumes for metals with moments on uranium, plutonium or americium ran from 6% too small to 15% too large.", "The moments on neptunium are the spins alone, without the orbital moment, which opposes the spin and is usually as large or larger. The real moments on neptunium, and their order, may be quite different, and in many such metals they vanish.", "DFT can miss strong correlation in the 5f bands of neptunium, so the real states at the Fermi level may be quite different.", "r²SCAN can give a metal moments that are too large, or that the real one lacks, and can choose the wrong order."], "caution": "The crystal's structure or ground state is in some doubt; see the notes after the results.", "values": {"is_altermagnet": false, "largest_spin_moment_within_a_sphere_μB": 2.74}, "structure": {"cell": {"a": 4.02}, "sites": [["Np", "1a", 0, 0, 0], ["Rh", "3c", 0, 0.5, 0.5]], "relaxed_in": "r²SCAN", "starting_structure": "a measured one from the Crystallography Open Database"}, "ground_state": {"method": "r²SCAN", "program": "dft", "energy_above_hull_meV_per_atom": 0, "magnetic_order": "antiferromagnetic"}, "notes_on_the_results": {"notes": ["In the calculated order, spins are opposed in 2/3 of the Np–Np pairs at 4.02 Å and in 2/3 at 5.69 Å. The real crystal's pattern can be another.", "It isn't an altermagnet, since a translation takes one spin's atoms to the other's, which makes the two spins' bands the same at every k-point. None of the orders that were searched is one.", "The remaining notes are on the crystal's structure and ground state.", "In its magnetic order, a distortion strains the crystal by up to 0.3%, which is averaged out in the structure that is given."]}}